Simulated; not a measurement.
{"formula": "C20H20CuN10O8", "space_group": "P-1", "property": "magnetic ground state among collinear orders", "method": {"name": "r²SCAN+rVV10", "program": "dft", "known_error": "On insulators without a U in our tests, it told rightly whether a magnet has a net moment or is an antiferromagnet in 124 of 135, missed measured ordered moments by 0.4 μB on average, and gave an order to 9 of 22 that really have none. Its competing phases and elements may have used any of our builds. Put on one zero, their energies agreed within 0.13 meV per atom in nine of ten, but about one magnetic run in fifty ended in another state."}, "notes": ["The moments are spins alone, and a site's is that within a sphere whose radius is about 0.4 of its atom's shortest bond.", "A label such as N1 counts that element's sites, in the structure's order.", "Without a U, the gap in r²SCAN+rVV10 of a compound with moments on an open d shell can be several times too narrow."], "caution": "Some of these results are doubtful; see the notes after them.", "values": {"magnetic_order": "ferromagnetic", "kind_of_order_is_decided_in_this_method": false, "net_moment_μB_per_formula_unit": 1.0, "magnetisation_T": 0.021, "site_moments_μB": {"Cu": 0.7, "N1": 0.03, "N2": 0.06}}, "structure": {"cell": {"a": 8.001, "b": 8.227, "c": 9.265, "alpha": 106.93, "beta": 99.66, "gamma": 96.15}, "sites": [["Cu", "1a", 0, 0, 0], ["C", "2i", 0.1038, 0.3571, 0.2182], ["C", "2i", 0.1314, 0.2792, 0.6758], ["C", "2i", 0.1939, 0.4026, 0.8204], ["C", "2i", 0.214, 0.9373, 0.7463], ["C", "2i", 0.2295, 0.2576, 0.5627], ["C", "2i", 0.2396, 0.4883, 0.2791], ["C", "2i", 0.324, 0.26, 0.1356], ["C", "2i", 0.354, 0.5034, 0.8514], ["C", "2i", 0.3906, 0.3565, 0.5947], ["C", "2i", 0.4528, 0.4788, 0.7392], ["O", "2i", 0.0234, 0.8233, 0.3594], ["O", "2i", 0.1726, 0.8099, 0.1237], ["O", "2i", 0.3712, 0.9342, 0.331], ["O", "2i", 0.4336, 0.8918, 0.1053], ["N", "2i", 0.1437, 0.9655, 0.8484], ["N", "2i", 0.1577, 0.2156, 0.1293], ["N", "2i", 0.2866, 0.8959, 0.628], ["N", "2i", 0.3279, 0.8789, 0.1863], ["N", "2i", 0.3786, 0.4252, 0.2265], ["H", "2i", 0.0277, 0.6449, 0.77], ["H", "2i", 0.0735, 0.8131, 0.2661], ["H", "2i", 0.1172, 0.4198, 0.9082], ["H", "2i", 0.1802, 0.1606, 0.4513], ["H", "2i", 0.204, 0.8745, 0.5242], ["H", "2i", 0.2506, 0.6189, 0.3522], ["H", "2i", 0.4058, 0.1791, 0.0778], ["H", "2i", 0.4081, 0.9623, 0.6406], ["H", "2i", 0.4022, 0.6002, 0.9629], ["H", "2i", 0.4677, 0.3376, 0.5072]], "relaxed_in": "r²SCAN+rVV10", "starting_structure": "a measured one from the Crystallography Open Database"}, "ground_state": {"method": "r²SCAN+rVV10", "program": "dft", "energy_above_hull_meV_per_atom": 353}, "notes_on_the_results": {"notes": ["Its volume ends 8% smaller than in the measured structure from which it began. The calculation leaves out thermal and zero-point expansion.", "The magnetic order is undecided, since the lowest states are too close to rank with confidence. One of them has opposed spins and no net moment, and the values are for another. The spins lie 8.0 Å or more apart and hardly couple, so they would be paramagnetic at all but the lowest temperatures.", "This is the lowest state found from 13 collinear starts. With the full k-points, and relaxed only where that promised a gain, the best other state, in which the share of Cu–Cu pairs that are opposed is all at 8.00 Å, none at 8.23 Å and none at 9.27 Å, lies within 0.1 meV per Cu of it."]}}